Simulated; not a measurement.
{"formula": "V12FeGa3", "space_group": "Pmmm", "property": "electric field gradients and quadrupole couplings", "method": {"name": "r²SCAN", "program": "dft", "known_error": "In our tests on 74 crystals, none a known magnet or with a U, 83 quadrupole couplings lay typically 10% from the measured ones, but small ones can be far off, and in four salts with nearly degenerate d orbitals Fe's Mössbauer splittings were mostly 1.6 to 3 times too large."}, "notes": ["The gradients are for atoms at rest. Vzz is the tensor's principal value of largest size. A coupling is the size of eQVzz/h, for the isotope's tabulated quadrupole moment Q (Stone, IAEA, INDC(NDS)-0833, 2021). A site's number counts its element's sites in the structure's order.", "The gradients are those of the magnetic state, whose order, uneven filling of the orbitals or slight distortion can give a site a gradient or an asymmetry that the structure's symmetry forbids. Where it makes a site's atoms differ, the largest is given. An NQR line leaves out the hyperfine field of that order, which would split it.", "The remaining notes are on the crystal's structure and ground state.", "r²SCAN puts the magnetic metals Cr, Fe and Co too low in energy beside many of their compounds, so one that has been made can seem unstable, most of all where that element is among its competing phases.", "r²SCAN can give a metal moments that are too large, or that the real one lacks, and can choose the wrong order."], "caution": "Some of these results are doubtful; see the notes after them.", "values": {"sites": {"V1": {"Vzz_1e21_V_per_m2": -2.93, "asymmetry": 0.92, "isotope": "51V", "quadrupole_coupling_size_MHz": 3.69, "highest_NQR_line_MHz": 0.718}, "V2": {"Vzz_1e21_V_per_m2": 4.81, "asymmetry": 0.09, "isotope": "51V", "quadrupole_coupling_size_MHz": 6.05, "highest_NQR_line_MHz": 1.3}, "V3": {"Vzz_1e21_V_per_m2": 5.46, "asymmetry": 0.61, "isotope": "51V", "quadrupole_coupling_size_MHz": 6.87, "highest_NQR_line_MHz": 1.42}, "V4": {"Vzz_1e21_V_per_m2": 0.92, "asymmetry": 0.99, "isotope": "51V", "quadrupole_coupling_size_MHz": 1.16, "highest_NQR_line_MHz": 0.223}, "V5": {"Vzz_1e21_V_per_m2": 3.12, "asymmetry": 0.34, "isotope": "51V", "quadrupole_coupling_size_MHz": 3.92, "highest_NQR_line_MHz": 0.831}, "Fe": {"Vzz_1e21_V_per_m2": 0.23, "asymmetry": 0.24}, "Ga1": {"Vzz_1e21_V_per_m2": 0.55, "asymmetry": 0.66, "Vzz_axis": "along c", "isotope": "69Ga", "quadrupole_coupling_size_MHz": 2.26, "highest_NQR_line_MHz": 1.21}, "Ga2": {"Vzz_1e21_V_per_m2": -0.16, "asymmetry": 0.41, "Vzz_axis": "along a", "isotope": "69Ga", "quadrupole_coupling_size_MHz": 0.669, "highest_NQR_line_MHz": 0.344}}}, "structure": {"cell": {"a": 4.703, "b": 4.739, "c": 9.469}, "sites": [["V", "2i", 0.2574, 0, 0], ["V", "2j", 0.2487, 0, 0.5], ["V", "2r", 0, 0.5, 0.1164], ["V", "2r", 0, 0.5, 0.3692], ["V", "4v", 0.5, 0.258, 0.2444], ["Fe", "1f", 0.5, 0.5, 0], ["Ga", "1h", 0.5, 0.5, 0.5], ["Ga", "2q", 0, 0, 0.2495]], "relaxed_in": "r²SCAN", "starting_structure": "a calculated one from the Alexandria database"}, "ground_state": {"method": "r²SCAN", "program": "dft", "energy_above_hull_meV_per_atom": 30, "magnetic_order": "ferrimagnetic"}, "notes_on_the_results": {"notes": ["By Löwdin's projections, Ga1's p orbital along the axis of Vzz holds 0.97 electrons, and the two across it 0.97 each on average; Ga2's p orbital along the axis of Vzz holds 0.98 electrons, and the two across it 0.98 each on average. These counts move charge from anions to cations, so they compare only between sites with like neighbours, and to about 0.03 electron. In our tests an imbalance of under 0.2 electron followed the gradient poorly.", "At V1, V2, V3, V4, V5 and Fe, a coarser mesh of k-points may change the gradient by up to a quarter, or by 0.04 × 10²¹ V/m² where it is small.", "Where the asymmetry is near 1, Vzz's sign and axis say little."]}, "run_times": {"this_property": ["r²SCAN single point with electric field gradients, 2 runs (16 atoms, spin-polarised): 77 s (448 k-points) and 2.7 min (900 k-points) on 16 vCPUs (AMD EPYC).", "r²SCAN single point (16 atoms, 448 k-points, spin-polarised): 83 s on 16 vCPUs (AMD EPYC).", "Together these used 86 vCPU-minutes."]}}